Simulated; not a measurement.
{"formula": "Ga2O3", "space_group": "C2/m", "property": "point defect", "of": {"defect": "interstitial Ga"}, "method": {"name": "HSE06 supercell at one k-point, with the atoms relaxed from where r²SCAN left them after a search in PBEsol, and corrected for its size, with r²SCAN's changes of energy in a larger supercell of 160 atoms", "program": "VASP 6.6.1, with our DFT code for the band gap and the permittivities, and pydefect 0.10.1 for the correction", "known_error": "This sort of defect wasn't checked systematically, but donors' levels deeper than 0.1 eV were 0.3 eV from measured ones on average, and anion vacancies' 0.5 eV; those tests had no larger supercell and no relaxation in the hybrid."}, "notes": ["Charges from +3 to +1 were calculated, in a supercell of 80 atoms whose images lie 9.5 Å apart. There, at one mean-value k-point, away from Γ, VASP relaxed 24 defect structures with PBEsol, and then, with r²SCAN, the best at each charge that the defect held. A relaxation stops, often at its first step in the second functional, once it is predicted to gain under 4 meV more in the first or 8 meV in the second, and that gain is counted. One that runs out of steps may have up to 50 meV left. The size correction (after Kumagai and Oba) uses a static permittivity of 10.0 to 12.4 by axis.", "Each charge's spin was chosen in PBEsol, at a k-point that splits degenerate levels, so a higher one may be the true one. Only its likeliest places were calculated, so a lower one may have been missed. Only the nearest neighbours are listed, so longer bonds may be left out.", "The remaining notes are on the crystal's structure and ground state.", "The gap in r²SCAN is typically 20 to 30% too narrow, by our tests."], "caution": "Some of these results are doubtful; see the notes after them.", "structure": {"cell": {"a": 12.255, "b": 3.039, "c": 5.808, "beta": 103.81}, "sites": [["Ga", "4i", 0.0905, 0, 0.2948], ["Ga", "4i", 0.3413, 0, 0.1855], ["O", "4i", 0.1642, 0, 0.6092], ["O", "4i", 0.1733, 0, 0.0635], ["O", "4i", 0.4963, 0, 0.7562]], "relaxed_in": "r²SCAN", "starting_structure": "a measured one from the Crystallography Open Database"}, "values": {"host_band_gap_eV": 4.21, "stable_charges": null, "transition_levels": [{"charges": "+3/+1", "above_valence_band_eV": 3.55, "below_conduction_band_eV": 0.66}, {"charges": "+1/0", "above_valence_band_eV": null, "below_conduction_band_eV": null}]}, "ground_state": {"method": "r²SCAN", "program": "our DFT code", "energy_above_hull_meV_per_atom": 0, "magnetic_order": "none"}, "notes_on_the_results": {"notes": ["VASP then relaxed the perfect cell and three of the defect's structures in HSE06, on the same lattice. The perfect cell's atoms moved by up to 0.01 Å, which gained 0.03 eV, and the defect's structures were given the same moves beforehand. The valence-band top is the perfect cell's highest level, moved by r²SCAN's step from its k-point to the true top. The gap of 4.21 eV is HSE06's by our DFT code on r²SCAN's structure, plus the 0.03 eV by which relaxing widened it at the cell's k-point.", "The study in r²SCAN has these doubts. No charge more negative than +1 was calculated. The defect may rearrange again to take more carriers, so which of those are stable isn't known. The hybrid started only from its structures, so a level beside a charge of 0 isn't settled here either.", "With r²SCAN, VASP also relaxed the states that are stable or nearly so in a larger supercell, of 160 atoms whose images lie 12.2 Å apart, and corrected them likewise. That changed their energies by +0.29 eV at +3, −0.31 eV at +2 and −0.13 eV at +1. HSE06 wasn't run in that cell, and its energies at those charges are given the same changes. A still larger cell might move a level by up to as much again, either way.", "At a charge of +2 the larger supercell lowered the energy by 0.38 eV against the nearest other charges', so the first one was relaxed again with r²SCAN, from HSE06's structure. It ended 0.14 eV lower than before, in much the same form as the larger cell's. HSE06's own relaxation has already reached that form, so its energy at that charge is given a change of −0.17 eV instead.", "As the Fermi level rises through the gap, the defect's charge seems to go from +3 to +1, then 0. (+3/+1) lies 3.55 eV above the valence-band top and 0.66 eV below the conduction-band bottom. It takes more than one electron at once, but there the charge +2 lies 0.05 eV higher, so near that a negative U isn't shown. (+1/0) is shallow: no supercell had that charge, and a hydrogen-like model with a calculated band mass of 0.26 free-electron masses binds it by roughly 0.03 eV. No negative state was found to be stable in the gap.", "At a charge of +3, it has 4 O at 1.74 to 1.89 Å, and one Ga atom has moved 1.4 Å away from it. At a charge of +1, it has 4 O at 1.93 to 2.14 Å and 1 Ga at 2.27 Å, and one Ga atom has moved 1.0 Å away from it.", "The defect's own relaxation in HSE06 gained 0.06 eV at +3, 0.23 eV at +2 and 0.04 eV at +1.", "No figures are given for its capture of a hole at a charge of +1, since the larger supercell changed the energies of the two charges, but the atoms' relaxation between them was calculated only in the smaller one.", "No run was made at a charge of 0, so a deeper state there isn't ruled out. No run was made at a negative charge, since the search stops where PBEsol shows no level of the defect's own for more electrons, so such a state isn't ruled out.", "HSE06 often makes so wide a gap too narrow, by a few tenths of an eV or, in the widest, by over 2 eV, so levels may lie further from one edge or both than is given, and one just inside the true gap may be missed."]}, "run_times": {"this_property": ["Our DFT code, r²SCAN single point (10 atoms, 96 k-points): 14 s on 4 vCPUs (Intel Xeon).", "Our DFT code, HSE06 single point with band energies (10 atoms, 72 k-points, bands at 5 k-points): 32 s on 16 vCPUs (Intel Xeon).", "Our DFT code, r²SCAN single point with band energies (10 atoms, 200 k-points, bands at 4 k-points): 5 s on 4 vCPUs (Intel Xeon).", "Our DFT code, r²SCAN DFPT Γ-point phonons, permittivity and Born charges with their ground state (10 atoms, 96 k-points, further k-points of its own for the field's response): 20 s on 16 vCPUs (Intel Xeon).", "pydefect, finite-size charge corrections, 36 runs: 2 to 4 s each on 4 vCPUs, summing to 86 s.", "Its runs, timed or not, include those on the perfect crystal, and the semilocal search for the defect's structures."]}}